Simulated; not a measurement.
{"formula": "Mn2TaGe", "space_group": "I4/mmm", "property": "electric field gradients and quadrupole couplings", "method": {"name": "r²SCAN", "program": "dft", "known_error": "In our tests on 74 crystals, none a known magnet or with a U, 83 quadrupole couplings lay typically 10% from the measured ones, but small ones can be far off, and in four salts with nearly degenerate d orbitals Fe's Mössbauer splittings were mostly 1.6 to 3 times too large."}, "notes": ["The gradients are for atoms at rest. Vzz is the tensor's principal value of largest size. A coupling is the size of eQVzz/h, for the isotope's tabulated quadrupole moment Q (Stone, IAEA, INDC(NDS)-0833, 2021).", "Spin–orbit coupling is left out, which can move the gradients at and beside Ta. In our tests it moved some heavy elements' by next to nothing, and Bi's in Bi₂Se₃ by over half.", "The gradients are those of the magnetic state, whose order, uneven filling of the orbitals or slight distortion can give a site a gradient or an asymmetry that the structure's symmetry forbids. Where it makes a site's atoms differ, the largest is given. An NQR line leaves out the hyperfine field of that order, which would split it.", "The remaining notes are on the crystal's structure and ground state.", "r²SCAN can give a metal moments that are too large, or that the real one lacks, and can choose the wrong order.", "r²SCAN's large moments on Mn made several metals' volumes over 5% too large in our tests."], "caution": "Some of these results are doubtful; see the notes after them.", "values": {"sites": {"Mn": {"Vzz_1e21_V_per_m2": -1.36, "asymmetry": 0.0, "Vzz_axis": "along c", "isotope": "55Mn", "quadrupole_coupling_size_MHz": 10.9, "highest_NQR_line_MHz": 3.27}, "Ta": {"Vzz_1e21_V_per_m2": -16.1, "asymmetry": 0.0, "isotope": "181Ta", "quadrupole_coupling_size_MHz": 1234, "highest_NQR_line_MHz": 264}, "Ge": {"Vzz_1e21_V_per_m2": 12.0, "asymmetry": 0.0, "isotope": "73Ge", "quadrupole_coupling_size_MHz": 57.0, "highest_NQR_line_MHz": 9.5}}}, "structure": {"cell": {"a": 3.79, "c": 8.332}, "sites": [["Mn", "4d", 0, 0.5, 0.25], ["Ta", "2a", 0, 0, 0], ["Ge", "2b", 0, 0, 0.5]], "relaxed_in": "r²SCAN", "starting_structure": "a calculated one from the Alexandria database"}, "ground_state": {"method": "r²SCAN", "program": "dft", "energy_above_hull_meV_per_atom": 171, "magnetic_order": "antiferromagnetic", "kind_of_order_is_decided_in_this_method": false}, "notes_on_the_results": {"notes": ["By Löwdin's projections, Mn's d orbitals hold 5.64 electrons, and dxy + dx²−y² − (dxz + dyz)/2 − dz² is −0.06, with z along the axis of Vzz. These counts move charge from anions to cations, so they compare only between sites with like neighbours, and to about 0.03 electron. A positive imbalance makes Vzz more positive, but uneven p orbitals, which aren't counted, often outweigh it.", "At Ta and Ge, a coarser mesh of k-points may change the gradient by up to a quarter, or by 0.04 × 10²¹ V/m² where it is small.", "The remaining notes are on the crystal's structure and ground state.", "The crystal's relaxation began in space group Fm-3m with 4 atoms in the primitive cell, and didn't keep that symmetry.", "The magnetic order is undecided, since the lowest states are too close to rank with confidence.", "Against the structure on which the magnetic orders were first compared, the lowest one's relaxation strains the crystal by up to 24.8%."]}, "run_times": {"this_property": ["r²SCAN single point with electric field gradients, 2 runs (8 atoms, spin-polarised): 16 s (1,568 k-points) and 27 s (3,150 k-points) on 16 vCPUs (AMD EPYC).", "r²SCAN single point (8 atoms, 726 k-points, spin-polarised): 35 s on 4 vCPUs (AMD EPYC).", "Together these used 14 vCPU-minutes."]}}